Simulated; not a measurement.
{"formula": "FeAl3", "space_group": "Cmcm", "property": "magnetic ground state among collinear orders", "method": {"name": "r²SCAN", "program": "dft", "known_error": "On metals of V to Ni other than oxides and halides in our tests, it told rightly whether a magnet has a net moment or is an antiferromagnet in 82 of 96, made strong magnets' net moments 14% too large on average, and gave moments to 13 of 22 that have no magnetic order. Its competing phases and elements may have used one too. Put on one zero, their energies agreed within 0.13 meV per atom in nine of ten, but about one magnetic run in fifty ended in another state."}, "notes": ["The moments are spins alone, and a site's is that within a sphere whose radius is about 0.4 of its atom's shortest bond.", "The crystal's structure is within 0.1 Å of space group P6_3/mmc.", "r²SCAN puts the magnetic metals Cr, Fe and Co too low in energy beside many of their compounds, so one that has been made can seem unstable, most of all where that element is among its competing phases.", "r²SCAN can give a metal moments that are too large, or that the real one lacks, and can choose the wrong order."], "caution": "Some of these results are doubtful; see the notes after them.", "values": {"magnetic_order": "antiferromagnetic", "kind_of_order_is_decided_in_this_method": true, "net_moment_μB_per_formula_unit": 0.0, "site_moments_μB": {"Fe": [0.95, -0.95]}}, "structure": {"cell": {"a": 4.135, "b": 7.071, "c": 7.699}, "sites": [["Fe", "4c", 0, 0.1645, 0.25], ["Al", "4c", 0, 0.4995, 0.25], ["Al", "8f", 0, 0.1669, 0.5771]], "relaxed_in": "r²SCAN", "starting_structure": "a calculated one from the Alexandria database"}, "ground_state": {"method": "r²SCAN", "program": "dft", "energy_above_hull_meV_per_atom": 28}, "notes_on_the_results": {"notes": ["The crystal's relaxation moved far from the starting structure.", "The crystal's relaxation began in space group Pnma with 16 atoms in the primitive cell, and ended within 0.03 Å of the higher symmetry of space group Cmcm.", "Another structure of this formula, one built by analogy with a form of FeGa₃, in space group P4_2/mnm, lies 9 meV per atom below the crystal.", "Spins are opposed in all of the Fe–Fe pairs at 4.10 Å and in none at 4.13 Å. The spins form alternating (100) layers, 2.1 Å apart.", "This is the lowest state found from 13 collinear starts. With the two compared states relaxed and with the full k-points, this state lies 17.3 meV per Fe below the state without moments."]}}